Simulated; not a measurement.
{"formula": "C7H7Cl2CuNO", "space_group": "P-1", "property": "relaxed structure and formation energy", "method": {"name": "r²SCAN+rVV10", "program": "dft", "known_error": "On molecular and organic crystals with hydrogen in our tests, none with a Hubbard U, it put 14 formation energies 0.1 eV per atom below their measured enthalpies, and made volumes 5% too small, on average. Its competing phases and elements may have used any of our builds. Put on one zero, their energies agreed within 0.13 meV per atom in nine of ten, but about one magnetic run in fifty ended in another state."}, "notes": ["The hull is built from a list of measured and predicted phases of these elements, in the same method. Most of those were relaxed by a learned potential and then loosely by DFT, which in a few left the potential's cell as it was.", "In our tests the cohesive energies of 22 transition metals missed by 0.4 eV per atom on average, and a compound carries its elements' errors in proportion.", "The formation energy leaves out zero-point energy, which matters with so much hydrogen.", "The cohesive energy is relative to free atoms, and not to free molecules.", "An organic compound can lie far above the hull and still keep, since its bonds change only over high barriers.", "The groups are judged by their atoms' distances, and leave out bonds to metals.", "A label such as H1 counts that element's sites, in the structure's order.", "The formation energy is relative to N₂ molecules, H₂ molecules, fcc Cu, graphite, O₂ molecules and Cl₂ molecules.", "Our list of phases has no other structure of this formula, so none was compared.", "r²SCAN binds monovalent Cu in oxides too weakly against divalent Cu and the metal, by about 0.1 eV for each Cu atom in our test against measurement. So it makes Cu₂O unstable against CuO and Cu, though the real one is stable. r²SCAN binds monovalent Cu in halides too weakly against divalent Cu and the metal, by 0.3 to 0.5 eV for each Cu atom in our tests against measurement. So it makes the real CuCl, CuBr and CuI unstable, and halides with less Cu too stable.", "Without a U, the gap in r²SCAN+rVV10 of a compound with moments on an open d shell can be several times too narrow.", "r²SCAN+rVV10 can choose the wrong magnetic order, or give one to a crystal that really has none."], "caution": "Some of these results are doubtful; see the notes after them.", "structure": {"cell": {"a": 7.668, "b": 7.87, "c": 8.222, "alpha": 103.22, "beta": 112.06, "gamma": 105.14}, "sites": [["N", "2i", 0.1069, 0.3345, 0.2019], ["H", "2i", 0.0761, 0.3308, 0.7847], ["H", "2i", 0.2169, 0.1025, 0.6561], ["H", "2i", 0.2474, 0.9482, 0.328], ["H", "2i", 0.2963, 0.5024, 0.1289], ["H", "2i", 0.3319, 0.045, 0.092], ["H", "2i", 0.3539, 0.9544, 0.6617], ["H", "2i", 0.3792, 0.1015, 0.8766], ["Cu", "2i", 0.2635, 0.4655, 0.4812], ["C", "2i", 0.0311, 0.284, 0.8821], ["C", "2i", 0.0663, 0.8161, 0.8576], ["C", "2i", 0.0977, 0.8548, 0.7014], ["C", "2i", 0.1468, 0.8691, 0.1793], ["C", "2i", 0.1556, 0.3823, 0.0749], ["C", "2i", 0.1961, 0.9223, 0.047], ["C", "2i", 0.2737, 0.0139, 0.7297], ["O", "2i", 0.0358, 0.2499, 0.4615], ["Cl", "2i", 0.3553, 0.6062, 0.7852], ["Cl", "2i", 0.4821, 0.7161, 0.4741]], "relaxed_in": "r²SCAN+rVV10", "before_relaxation": {"source": "a measured one from the Crystallography Open Database", "space_group": "P-1", "cell": {"a": 7.903, "b": 8.131, "c": 8.34, "alpha": 103.09, "beta": 111.39, "gamma": 107.51}, "sites": [["N", "2i", 0.1099, 0.3343, 0.2081], ["H", "2i", 0.0592, 0.3242, 0.8074], ["H", "2i", 0.2283, 0.0966, 0.6728], ["H", "2i", 0.233, 0.9294, 0.2922], ["H", "2i", 0.2743, 0.4841, 0.1215], ["H", "2i", 0.3093, 0.0231, 0.0742], ["H", "2i", 0.3426, 0.9688, 0.6744], ["H", "2i", 0.355, 0.0832, 0.8602], ["Cu", "2i", 0.2686, 0.4665, 0.4864], ["C", "2i", 0.0264, 0.286, 0.8933], ["C", "2i", 0.0625, 0.8173, 0.8516], ["C", "2i", 0.0917, 0.8577, 0.6969], ["C", "2i", 0.1462, 0.864, 0.1656], ["C", "2i", 0.1544, 0.3828, 0.0822], ["C", "2i", 0.1924, 0.9191, 0.0365], ["C", "2i", 0.27, 0.0154, 0.7288], ["O", "2i", 0.0392, 0.2454, 0.4624], ["Cl", "2i", 0.3504, 0.6055, 0.782], ["Cl", "2i", 0.4899, 0.7123, 0.4795]]}}, "values": {"formation_energy_eV_per_atom": -0.266, "energy_above_hull_meV_per_atom": 213, "cohesive_energy_eV_per_atom": 4.72, "band_gap_eV": 1.51, "gap_is_direct": false, "least_direct_gap_eV": 1.53, "density_g_per_cm3": 2.05, "volume_Å3_per_atom": 10.87, "magnetic_order": "ferromagnetic", "kind_of_order_is_decided_in_this_method": false, "net_moment_μB_per_formula_unit": 1.0, "covalent_groups_of_non_metals_per_formula_unit": {"C7H7NO": 1}, "dimensions_of_bonding": 0, "is_polar": false, "nearest_neighbours_Å": {"H–C": 1.08, "C–O": 1.24, "N–C": 1.33, "N–Cu": 1.99, "Cu–Cl": 2.23}, "neighbours": {"N": "2 C at 1.33 and 1.35 Å (119° apart) and 1 Cu at 1.99 Å", "H1, H2, H3, H4, H5, H6 and H7": "1 C at 1.08 to 1.09 Å", "Cu": "1 N at 1.99 Å, 1 O at 2.02 Å and 3 Cl (1 at 2.23, 1 at 2.26 and 1 at 2.67 Å) [CuNOCl₃ square pyramid]", "C1, C4 and C6": "1 H at 1.08 Å and 2 C at 1.38 to 1.39 Å (C–C–C 118 to 119°)", "C2": "1 N at 1.35 Å and 2 C at 1.39 and 1.47 Å", "C3": "1 O at 1.24 Å and 2 C at 1.47 and 1.48 Å", "C5": "1 H at 1.08 Å, 1 N at 1.33 Å and 1 C at 1.39 Å (N–C–C 122°)", "C7": "3 H at 1.09 Å and 1 C at 1.48 Å", "O": "1 C at 1.24 Å and 1 Cu at 2.02 Å (C–O–Cu 116°)", "Cl1": "1 Cu at 2.23 Å", "Cl2": "2 Cu at 2.26 and 2.67 Å (87° apart)"}, "shortest_distances_of_other_pairs_Å": {"Cu–C": 2.79, "Cu–Cu": 3.41}, "lowest_mixture_of_other_formulas": [{"formula": "C", "share_of_atoms": 0.36}, {"formula": "NH4Cl", "space_group": "P-43m", "share_of_atoms": 0.316, "formation_energy_eV_per_atom": -0.706, "structure_is_from": "the Materials Project"}, {"formula": "(H3O)Cl·2H2O", "space_group": "Cc", "share_of_atoms": 0.193, "formation_energy_eV_per_atom": -1.036, "structure_is_from": "the Materials Project"}, {"formula": "Cu3Cl4", "space_group": "I-42m", "share_of_atoms": 0.061, "formation_energy_eV_per_atom": -0.725, "structure_is_from": "OQMD"}, {"formula": "CH4", "space_group": "I-43m", "share_of_atoms": 0.044, "formation_energy_eV_per_atom": -0.258, "structure_is_from": "the Materials Project"}, {"formula": "Cu", "share_of_atoms": 0.026}], "energy_above_that_mixture_meV_per_atom": 213}, "measured": ["Measured at 297 K: a = 7.903 Å, b = 8.131 Å, c = 8.340 Å, α = 103.09°, β = 111.39° and γ = 107.51° (Alvarez-Miguel et al., Dalton Transactions, 2019; COD 7701880). The relaxed volume is 6.2% smaller. In the measured cell, the relaxed fractional coordinates put every atom but H within 0.12 Å of its measured place, and every H within 0.28 Å. A measured place of H is often rough, above all where it was found with X-rays, which hardly see H and put it too near the atom that it is bonded to.", "Measured: volume 11.59 Å³/atom (297 K, diffraction)."], "notes_on_the_results": {"notes": ["DFT reaches this structure both by itself and after a learned potential has taken the relaxation's first steps. No distortion of lower symmetry was looked for, except any that an order of spins or orbitals brings, so the crystal may be unstable against one.", "Another state ties with parallel spins, which are shown by convention.", "The lowest orders that were compared lie within 1 meV per magnetic atom of each other, so in this method the crystal would order only below about 10 K, if at all, unless other pairs of spins couple more strongly.", "Its volume ends 6% smaller than in the measured structure from which it began. The calculation leaves out thermal and zero-point expansion.", "Through its 1 N, 1 O and 3 Cl, Cu shares an edge with 1 Cu. That count leaves out C.", "The strongest bonds, judged by their lengths, form separate Cu₂C₁₄O₂N₂H₁₄Cl₄ groups, and the shortest contact between those is H–O at 2.42 Å. Between atoms other than H it is C–Cl at 3.13 Å.", "The magnetic order is undecided, since the lowest states are too close to rank with confidence.", "The gap depends on the order: in r²SCAN+rVV10 and on the same k-points, another state, with opposed spins and no net moment, has a gap that is 0.05 eV wider.", "The band gap runs from the top of the valence bands at the zone-boundary point k = (0.5, 0, −0.5) in the majority spin to the bottom of the conduction bands at the zone-boundary point k = (0, 0, 0.5) in the other. The least direct gap within one spin lies at the zone-boundary point k = (0, 0, 0.5). Here k is in the reciprocal axes of the conventional cell."]}, "run_times": {"relaxation_and_ground_state": ["The learned potential PET-MAD, first guess at the structure, which DFT may not use (38 atoms): 35 s on 4 vCPUs (AMD EPYC).", "r²SCAN+rVV10 single point, 23 runs: from 7 s (38 atoms, 18 k-points, light settings) to 18 s (76 atoms, 8 k-points, spin-polarised, light settings) on 16 vCPUs (AMD EPYC), summing to 4.5 min.", "r²SCAN+rVV10 relaxation, 7 runs (spin-polarised): from 19 s (38 atoms, 3×3×3 k-mesh, 2 steps) to 84 s (76 atoms, 60 k-points, 2 steps) on 16 vCPUs (AMD EPYC), summing to 5.5 min.", "r²SCAN+rVV10 single point with band energies, 3 runs (38 atoms, 120 k-points, spin-polarised): from 38 s (bands at 15 k-points) to 55 s (bands at 45 k-points) on 16 vCPUs (AMD EPYC), summing to 2.2 min.", "Together these used 3.3 vCPU-hours."]}}